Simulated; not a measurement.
{"material": "amorphous Hf₅₇Al₃₆Zr₇ oxide", "nominal_atomic_percent": {"Al": 12.77, "Hf": 20.21, "O": 64.54, "Zr": 2.48}, "how_its_cells_were_made": "The learned potential PET-MAD-S 1.6 cooled 6 melts of about 102 atoms (starting temperature 3900 to 4500 K) at 86 to 99 K/ps, with its pressure corrected to DFT's, to 45% of their starting temperature, and then to 300 K in a few ps. VASP, in r²SCAN+rVV10 without spin, then relaxed each glass's atoms and volume at 0 K. Springs kept the hot anions from pairing. So fast a quench leaves more disorder than a real glass has, and the composition may really crystallise or unmix.", "cells": 6, "density": {"method": "The volume that VASP's r²SCAN+rVV10 gave after the learned potential's quench.", "known_error": "It was 4% from the measured density (root mean square) in 45 oxide glasses and dense films.", "g_per_cm3": 7.28}, "thermal_conductivity": {"method": "Calculated by the harmonic theory of Allen and Feldman, in r²SCAN+rVV10 without spin, by our plane-wave PAW DFT code. That relaxed each cell's atoms again at its volume, to 0.003 eV/Å, and found its force constants by perturbation theory, at 500 eV and Γ. They were interpolated to 4×4×4 wavevectors, with the long-ranged forces of the Born charges. A mode's diffusivity sums its couplings to the others by the heat flux, and we gave that sum's delta function a Gaussian's standard deviation of 1.2 to 1.3 meV, which is four spacings of the lower half of the modes. The modes have Bose–Einstein statistics, and the structure is frozen at every temperature. Anharmonicity, the long free paths of sound waves, any electrons' heat and a film's interfaces are left out.", "known_error": "It usually reads low, and it failed its check on films. For about 55 bulk oxide glasses at room temperature, it gave a median 0.8 of the measured value, and 0.65 to 1.1 for eight in ten. About a quarter of those were measured as diffusivities, which we multiplied by our own heat capacities. For 19 oxide and nitride films the median was 0.8 too, but that range was 0.5 to 1.6, and it predicted the changes between one laboratory's films no better than assuming none. In–Zn and In–Ga–Zn oxides read 0.45 to 0.75, and no oxide of Hf or Zr could be checked. Other temperatures are nearly unchecked, and the cold values can be much lower still, as Si₃N₄'s was at 100 K.", "numerical_tests": "In tests on three to fourteen oxide cells each, other k-points, a higher cutoff or HSE06 moved the value at 300 K by under 2%. Twice the atoms moved Al₂O₃'s by 2%, and SiO₂'s by −1 ± 8%. VASP's force constants, with our own sum, agreed within 3% in two cells.", "cautions": ["Some of these results are doubtful; see the notes after them."], "at_300_k_w_per_m_k": 0.877, "its_standard_error_over_the_cells": 0.01, "by_cell_at_300_k_w_per_m_k": {"1": 0.9, "2": 0.884, "3": 0.923, "4": 0.842, "5": 0.855, "6": 0.859}, "thermal_diffusivity_at_300_k_mm2_per_s": 0.349, "by_temperature_w_per_m_k": {"100 K": 0.387, "150 K": 0.56, "200 K": 0.698, "250 K": 0.801, "300 K": 0.877, "400 K": 0.975, "500 K": 1.03, "600 K": 1.06}, "notes_on_the_results": {"cautions": ["In cells 4 and 5, some interpolated modes away from Γ are imaginary, and are left out.", "In cell 5, halving or doubling the Gaussian changes the value at 100 K by 12%."]}}, "minimum_thermal_conductivity": {"method": "Cahill and Pohl's formula, for comparison, with the speeds of sound from Voigt's averages of VASP's r²SCAN+rVV10 elastic constants. For those a learned potential proposed how the ions follow a strain.", "known_error": "For about 75 oxides and nitrides, the value at 300 K was a median 1.0 times the measured one, and 0.7 to 1.6 for eight in ten. Such cells' Young's moduli average about a fifth under the measured ones, so the speeds are probably a tenth low.", "longitudinal_and_transverse_speeds_km_per_s": [5.31, 2.81], "at_300_k_w_per_m_k": 1.0, "at_high_temperature_w_per_m_k": 1.2}, "thermodynamics": {"method": "Our harmonic sums over the same r²SCAN+rVV10 modes of our DFT code, at constant volume.", "known_error": "They weren't checked against measurements. They leave out anharmonicity, expansion, the glass transition and the configurational entropy.", "heat_capacity_j_per_g_k": {"100 K": 0.13, "150 K": 0.203, "200 K": 0.263, "250 K": 0.31, "300 K": 0.345, "400 K": 0.391, "500 K": 0.418, "600 K": 0.435}, "vibrational_entropy_at_300_k_j_per_k_and_mole_of_atoms": 17.9, "zero_point_energy_mev_per_atom": 75.1}, "vibrations": {"method": "Our sums over the same harmonic r²SCAN+rVV10 modes and Allen–Feldman diffusivities of our DFT code, with the cells pooled. A participation ratio is 1 where all atoms share a mode's energy equally.", "known_error": "They weren't checked against measurements. In four cells of various glasses, VASP's wavenumbers agreed within about 5 cm⁻¹ (root mean square). So small a cell describes the lowest band poorly, and overstates a localised mode's participation ratio.", "columns": ["per cent of the modes", "their mean diffusivity in mm²/s", "per cent of the conductivity at 300 K", "their mean participation ratio at Γ", "per cent of the infrared intensity at Γ, by the Born charges of every cell"], "by_wavenumber_per_cm": {"0 to 50": [1.3, 0.997, 5.1, 0.15, 0.2], "50 to 100": [6.2, 0.499, 12.1, 0.19, 0.7], "100 to 150": [8.4, 0.379, 12.3, 0.23, 1.6], "150 to 200": [7.7, 0.347, 10.0, 0.31, 2.7], "200 to 250": [7.3, 0.308, 8.1, 0.37, 4.9], "250 to 300": [7.2, 0.323, 8.0, 0.39, 8.5], "300 to 350": [6.8, 0.342, 7.6, 0.4, 10.3], "350 to 400": [7.2, 0.333, 7.3, 0.39, 10.8], "400 to 450": [7.2, 0.327, 6.7, 0.37, 9.8], "450 to 500": [6.7, 0.308, 5.4, 0.36, 9.7], "500 to 550": [6.8, 0.291, 4.7, 0.34, 9.6], "550 to 600": [5.6, 0.286, 3.5, 0.32, 7.5], "600 to 650": [4.6, 0.301, 2.7, 0.3, 6.5], "650 to 700": [4.2, 0.304, 2.3, 0.28, 5.1], "700 to 750": [3.9, 0.292, 1.8, 0.25, 3.5], "750 to 800": [3.5, 0.241, 1.2, 0.21, 2.6], "800 to 850": [2.8, 0.209, 0.7, 0.15, 2.7], "850 to 900": [1.7, 0.147, 0.3, 0.09, 1.9], "900 to 950": [0.9, 0.079, 0.1, 0.04, 1.3], "950 to 1000": [0.2, 0.053, 0.0, 0.02, 0.2]}}, "dielectric_response": {"method": "Perturbation theory in r²SCAN+rVV10 by our DFT code, on a shifted 2×2×2 mesh, with the ions' part from the harmonic modes at Γ. One soft mode can dominate that part in a cell, so these are medians over every cell.", "known_error": "These weren't themselves checked against measurements. In 356 oxide cells both constants were a median 2% above those of a method in VASP, whose static constant erred by about 25% against measured oxides. That one was 1.6 to 1.8 times too high for five of nine films with much La or Zr, and only 0.4 to 0.6 of the four highest measured constants, those of Nb₂O₅, SrTa₂O₆, LaLuO₃ and a bismuth borate.", "electronic_dielectric_constant": 3.89, "static_dielectric_constant": 17.4, "mean_born_charges_e": {"Al": 2.97, "Hf": 4.82, "O": -2.3, "Zr": 4.95}}, "run_times": ["r²SCAN+rVV10 relaxation, perturbation theory with a field and Allen–Feldman sums in our DFT code, 6 runs (99 to 104 atoms): 508 to 764 s each on 16 vCPUs (AMD EPYC)."]}